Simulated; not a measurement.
{"formula": "PbZrGeO5", "space_group": "C2/c", "property": "Bader charges", "method": {"name": "r²SCAN, with Bader's analysis of the density", "program": "our DFT code", "known_error": "In our tests on over 100 crystals, our DFT code's and VASP's mean charges of an element differed by 0.01 e in the median, and by about 0.3 e at most, in perchlorates, where our DFT code's match a calculation with all the electrons."}, "notes": ["A Bader charge is not an oxidation state: in a salt it's usually smaller, and in an alloy it also counts how the atoms share the space.", "Our own script averages the atoms' charges, and gives any maximum of the density on a bond between two like atoms of a non-metal or metalloid to those atoms.", "The values leave out spin–orbit coupling.", "The remaining notes are on the crystal's structure and ground state.", "The gap in r²SCAN is typically 20 to 30% too narrow, by our tests.", "With spin–orbit coupling a gap in r²SCAN is usually too narrow, so it needn't be nearer the real one than the gap without."], "structure": {"cell": {"a": 7.042, "b": 9.435, "c": 7.589, "beta": 113.99}, "sites": [["Pb", "4e", 0, 0.3218, 0.25], ["Zr", "4a", 0, 0, 0], ["Ge", "4e", 0, 0.6823, 0.25], ["O", "4e", 0, 0.0758, 0.25], ["O", "8f", 0.0998, 0.2091, 0.6165], ["O", "8f", 0.1914, 0.4281, 0.9127]], "relaxed_in": "r²SCAN", "starting_structure": "a calculated one from the Alexandria database"}, "values": {"mean_charges_e": {"Pb": 1.47, "Zr": 2.72, "Ge": 2.46, "O": -1.33}, "mean_basin_volumes_Å3": {"Pb": 21.6, "Zr": 10.1, "Ge": 8.0, "O": 15.1}}, "ground_state": {"method": "r²SCAN", "program": "our DFT code", "energy_above_hull_meV_per_atom": 21, "magnetic_order": "none"}, "run_times": {"this_property": ["Our DFT code, r²SCAN single point with Bader charges (16 atoms, 180 k-points): 5 s on 16 vCPUs (AMD EPYC)."]}}